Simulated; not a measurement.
{"formula": "CmPd3", "space_group": "Pm-3m", "property": "optical response and colour of a metal", "method": {"name": "r²SCAN", "program": "dft", "known_error": "In our tests on 21 metals, its reflectance near 633 nm missed the measured one by 4 percentage points in the median, but by 19 to 28 in copper, TiN and AuAl₂, and in an earlier test by 38 in VN."}, "notes": ["The spectrum is that of independent particles, without local fields or spin–orbit coupling. The free electrons' damping isn't calculated, but taken as 0.1 eV. The transitions between bands are smeared by 0.1 eV, and their lifetimes, which would smooth peaks and dips, are left out.", "A reflectance is a flat surface's at normal incidence, and the colour is that of its mirror reflection in daylight. They and ε are means over polarisations. The film is free-standing and has that mean ε, and the sunlight is AM1.5G. The sphere is far smaller than the wavelength, and a value for a range is a mean over photon energy. The dip is the lowest clear local minimum from 390 to 750 nm, and its place is only rough.", "The lowest plasmon is taken as the first energy at which ε₁ rises through zero with an ε₂ under 2, or under 5 if that zero is sharp. The strongest peak of energy loss can lie far higher.", "The remaining notes are on the crystal's structure and ground state.", "Nearly all the compounds of Cm from which the hull is built are copies of like elements' compounds, so a missing competing phase is likelier than usual.", "r²SCAN can choose the wrong magnetic order in a metal."], "caution": "Some of these results are doubtful; see the notes after them.", "structure": {"cell": {"a": 4.139}, "sites": [["Cm", "1a", 0, 0, 0], ["Pd", "3c", 0, 0.5, 0.5]], "relaxed_in": "r²SCAN", "starting_structure": "a measured one from the Crystallography Open Database"}, "values": {"unscreened_plasma_energy_of_free_electrons_eV": 4.6, "lowest_plasmon_eV": 1.01, "interband_onset_eV": null, "width_of_clear_window_above_plasmon_eV": 0.0, "reflectance_percent": {"450 nm": 51, "550 nm": 42, "633 nm": 36, "650 nm": 36}, "permittivity_at_633_nm": {"ε1": 9.8, "ε2": 9.0}, "dip_in_reflectance": {"wavelength_nm": 630, "reflectance_percent": 35}, "interband_ε2": {"0.5 eV": 4.6, "0.75 eV": 1.6, "1 eV": 1.2, "1.25 eV": 6.2, "1.5 eV": 13, "2 eV": 8.2, "3 eV": 21, "5 eV": 13}, "colour_CIELAB": {"L*": 70, "a*": -3, "b*": -9, "C*": 10}, "sunlight_absorbed_by_an_opaque_piece_percent": 54, "daylight_through_a_10_nm_film_percent": 32, "width_of_hyperbolic_range_eV": null, "absorption_of_a_small_sphere_in_water_um2_per_um3": {"400 to 700 nm": 7.9, "700 to 1350 nm": 7.4}, "mean_interband_ε2_from_800_to_2500_nm": 4.7}, "ground_state": {"method": "r²SCAN", "program": "dft", "energy_above_hull_meV_per_atom": 0, "magnetic_order": "antiferromagnetic"}, "notes_on_the_results": {"notes": ["The free electrons' plasma energy is 4.60 eV (4.7 along a, 4.5 along c and 4.5 along b). With the transitions between bands, the lowest plasmon lies at 1.01 eV, where the mean ε₁ rises through zero and ε₂, with the free electrons' part, is 3.3. With such a loss a zero counts only if its width is under a fifth of its energy, and this one's width is 0.11 eV, which depends on the assumed damping.", "Up to 8 eV, the mean ε₂ of the transitions between bands has local peaks of 13 at 1.6 eV and 23 at 2.8 eV. It is already over 1 at 0.3 eV, the lowest energy that is looked at, so no onset is given. It is over 1 at the plasmon, so no clear window, in which it would stay under 1, opens there.", "Between 0.5 and 5 eV, a small sphere of it in water absorbs with its most prominent peak at 0.96 eV, where its cross-section for each volume is 28 μm² per μm³ and ε is −2.8 + 3.3i for the polarisation that absorbs most. By 5 eV that cross-section has risen further, to 40. The sphere's plasmon needs ε₁ near −3.5 and a small ε₂.", "From 4.18 eV to 4.52 eV, ε₁ is negative for one polarisation and positive for another. But to count as hyperbolic it has to be larger in size than ε₂ in both, and no such range is 0.05 eV wide. Within that stretch it comes nearest at 4.36 eV, where ε is −0.83 + 14i along a and 1.1 + 14i at 45° from b.", "These are the figures of the magnetic order that is given, and can change much with that order. The plasma energy and colour can be far off if the moments are false. Correlation, which makes the electrons of a narrow f band heavier, is left out, so the real plasma energies are probably lower. Its magnetic order, with its orbitals, has less symmetry than the structure, and so adds to any difference between polarisations. Domains, or warmth, would average that part out. r²SCAN misplaces the f levels of Cm, so the transitions from or to them are unreliable.", "The order of its spins splits polarisations that the structure makes alike, so its contrast between polarisations and any hyperbolic range may owe something to that order, and aren't given as values."]}, "run_times": {"this_property": ["r²SCAN single point with independent-particle optics (8 atoms, 1,728 k-points, 97 empty bands, spin-polarised): 53 min on 16 vCPUs (AMD EPYC)."]}}